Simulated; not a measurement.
{"formula": "KNaPa2S5", "space_group": "I4/mcm", "property": "band gap", "method": {"name": "HSE06, without phonons or spin–orbit coupling", "program": "dft", "known_error": "We have no test on such magnets, and in our tests on four magnetic dioxides of actinides HSE06 missed the measured gap by 0.3 eV on average."}, "notes": ["HSE06 with spin–orbit coupling isn't set up here for magnets.", "Spin–orbit coupling, which is left out, splits a partly filled f shell, and may change this gap markedly.", "Coordinates of k are in the reciprocal axes of the conventional cell.", "The remaining notes are on the crystal's structure and ground state.", "Few compounds of Pa have been made, so a missing competing phase is likelier than usual.", "A partly filled 5f shell has several states in r²SCAN, and a calculation can end in one that is up to 0.1 eV per atom above the lowest, with another gap and another ranking of the magnetic orders.", "r²SCAN puts the filled 5f levels of protactinium too high and the empty ones too low, which can close a gap, and then makes its magnetic order unreliable.", "r²SCAN can give a metal moments that are too large, or that the real one lacks, and can choose the wrong order."], "caution": "Some of these results are doubtful; see the notes after them.", "values": {"band_gap_eV": 0.83, "gap_type": "direct", "valence_top_at": "zone-boundary point k = (0, 0, 1)", "conduction_bottom_at": "zone-boundary point k = (0, 0, 1)", "least_direct_gap_eV": 0.83, "band_gap_with_spin_orbit_eV": null, "sizes_of_the_largest_moments_within_atomic_spheres_μB": {"Pa": 0.85}}, "structure": {"cell": {"a": 7.636, "c": 15.119}, "sites": [["K", "4a", 0, 0, 0.25], ["Na", "4b", 0, 0.5, 0.25], ["Pa", "8h", 0.1596, 0.6596, 0], ["S", "4c", 0, 0, 0], ["S", "16l", 0.1493, 0.6493, 0.3853]], "relaxed_in": "r²SCAN", "starting_structure": "a calculated one from the Alexandria database"}, "ground_state": {"method": "r²SCAN", "program": "dft", "energy_above_hull_meV_per_atom": 58, "band_gap_eV": 0.0, "band_gap_with_spin_orbit_eV": 0.0, "magnetic_order": "ferromagnetic", "kind_of_order_is_decided_in_this_method": false}, "notes_on_the_results": {"notes": ["Both edges belong to the majority spin.", "HSE06's state is the lower of two that were found with the d or f orbitals filled differently, by 3 meV per atom.", "The structure was relaxed as a metal's, since r²SCAN leaves it no gap.", "The remaining notes are on the crystal's structure and ground state.", "The ground state's moments on protactinium are the spins alone, without the orbital moments that spin–orbit coupling brings. The real moments on protactinium, and their order, may be quite different, or they may vanish.", "The magnetic order is undecided, since the lowest states are too close to rank with confidence.", "The ground state's bands, in r²SCAN, touch or overlap only slightly, and that functional can close a real gap.", "Spin–orbit coupling takes the ground state's density of states at the Fermi level from 0.19 to 0.51 per eV per atom. So large a change may come from a sharp peak, and is then unreliable."]}, "run_times": {"this_property": ["HSE06 single point with band energies (18 atoms, 32 k-points, bands at 4 k-points, spin-polarised): 7.1 min on 16 vCPUs (Intel Xeon).", "HSE06 single point with band energies, 2 runs (18 atoms, 32 k-points, spin-polarised): 5.6 min (bands at 4 k-points) and 9.1 min (bands at 8 k-points) on 32 vCPUs (Intel Xeon).", "PBEsol+U single point, 2 runs (18 atoms, 9 k-points, spin-polarised): 28 to 38 s each on 4 vCPUs (Intel Xeon).", "PBEsol+U search for the lowest filling of the orbitals (18 atoms, 9 k-points, spin-polarised, light settings): 1.7 min on 4 vCPUs (Intel Xeon).", "Together these used 9.9 vCPU-hours."]}}